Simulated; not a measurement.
{"formula": "Sr2Hf7O16", "space_group": "R-3", "property": "orbital make-up of the electronic states", "method": {"name": "r²SCAN, with Löwdin's projections of the states", "program": "our DFT code", "known_error": "In our tests on 61 crystals, our DFT code and VASP agreed within 0.05 eV on a centre and 1 point on a share nine times in ten, but another choice of orbitals often changes a share by 10 to 60% of itself, and typically moves a centre by 0.1 eV, or by 0.3 for an early metal's d and 0.7 for a metal's p."}, "notes": ["Our DFT code projects the states on free atoms' orbitals, made orthogonal by Löwdin's method, and our own script averages over energy, so counts and shares are approximate.", "A shell's centre is the mean energy of the middle 80% of its filled states, over all its element's atoms, and its marks are the means around their 10% and 90% points. Its count includes its share of the bonds, so a formally empty shell has one too.", "What a shell has below the lowest energy that is counted, as in the 2s bands of N, O and F, is left out, so its count can be short.", "Energies are from the valence-band top, and states are counted down to −12 eV. A shell may have gaps between its marks, so its centre is a mean and needn't be a level. Weight in a distant band can pull a mark far out, and the centre too.", "The shares of the highest filled and the lowest empty state are means over any states that are degenerate with them. Those within 0.3 eV can differ, since a flatter band nearby can outweigh that state.", "The rest of the states lies in shells that aren't named, such as most elements' outer s, or in no orbital, as between the atoms. Most metals' empty p shells aren't projected on, so their neighbours' counts and shares take in part of that weight.", "The empty d shell of Sr is projected on for the shares, and not for the counts.", "The d shell of Sr is wide enough to take in part of the neighbours' states, so its weight in the filled states can be too high.", "These states are calculated without spin–orbit coupling, which would split Hf 5d.", "The remaining notes are on the crystal's structure and ground state.", "The gap in r²SCAN is typically 20 to 30% too narrow, by our tests."], "values": {"filled_shells": {"Hf 5d": {"electrons_per_atom": 1.7, "centre_eV": -3.14, "lower_mark_eV": -4.6, "upper_mark_eV": -1.2}, "O 2p": {"electrons_per_atom": 5.0, "centre_eV": -2.09, "lower_mark_eV": -4.2, "upper_mark_eV": -0.5}}, "shares_within_0.3_eV_of_the_valence_band_top_percent": {"O 2p": 95, "Hf 5d": 2, "Sr 4d": 1, "the rest": 2}, "shares_within_0.3_eV_of_the_conduction_band_bottom_percent": {"Hf 5d": 70, "O 2p": 12, "Sr 4d": 10, "the rest": 8}, "shares_of_the_highest_filled_state_percent": {"O 2p": 97, "Hf 5d": 1, "the rest": 2}, "shares_of_the_lowest_empty_state_percent": {"Hf 5d": 61, "Sr 4d": 22, "O 2p": 7, "the rest": 10}}, "structure": {"cell": {"a": 6.376, "c": 26.664}, "sites": [["Sr", "6c", 0, 0, 0.3337], ["Hf", "3a", 0, 0, 0], ["Hf", "18f", 0.0022, 0.3703, 0.8848], ["O", "6c", 0, 0, 0.2362], ["O", "6c", 0, 0, 0.4296], ["O", "18f", 0.0053, 0.2785, 0.9574], ["O", "18f", 0.0129, 0.2864, 0.1367]], "relaxed_in": "r²SCAN", "starting_structure": "a calculated one from the Materials Project"}, "ground_state": {"method": "r²SCAN", "program": "our DFT code", "energy_above_hull_meV_per_atom": 4, "magnetic_order": "none"}, "run_times": {"this_property": ["Our DFT code, r²SCAN single point with density of states, 2 runs (25 atoms, 5×5×5 k-mesh, 10×10×10 k-mesh for the density of states): 61 to 68 s each on 16 vCPUs (AMD EPYC).", "Of these, the runs added for the analysis of the shells (methods run: r²SCAN) used 16 vCPU-minutes.", "Of these, the runs added for the analysis of the band edges (methods run: r²SCAN) used 18 vCPU-minutes.", "A calculation may also rest on runs that weren't added for it."]}}